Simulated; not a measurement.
{"formula": "MnPd2As", "space_group": "Fm-3m", "property": "surface energy and work function", "of": {"face": "(1 1 0)", "termination": "MnPd2As, with MnPd2As at 2.21 Å beneath it as cut"}, "method": {"name": "r²SCAN on a slab", "program": "dft", "known_error": "In our r²SCAN tests on four faces of Fe and Ni, work functions were 0.25 to 1.0 eV too low, and Fe's mean surface energy matched measurement; other magnets' are untested."}, "notes": ["The slab was started in the crystal's magnetic order, and no other was tried at the face.", "The surface stress is rough: in our test on one face of a metal, it went from 0.8 to 1.9 N/m with the mesh and the thickness.", "The moments are sizes, for each element's outermost atoms, however deep those lie. Each is within a sphere whose radius is about 0.4 of its atom's shortest bond, so a change in that bond at the face changes the value by that alone.", "The cut breaks 14.5 Mn–As (3.13 Å), 14.5 Mn–Pd (2.71 Å), 14.5 Pd–As (2.71 Å) and 14.5 Pd–Pd (3.13 Å) bonds per nm², for the two new faces together.", "The slab is bare and stoichiometric. A learned potential (PET-OMat) chose its cut and starting positions, from which r²SCAN relaxed it, with its middle held. A reconstruction may have been missed, and no other thickness was tried.", "The remaining notes are on the crystal's structure and ground state.", "r²SCAN can give a metal moments that are too large, or that the real one lacks, and can choose the wrong order."], "caution": "Some of these results are doubtful; see the notes after them.", "values": {"surface_energy_J_per_m2": 0.9, "work_function_eV": 4.47, "tensile_surface_stress_averaged_over_directions_N_per_m": 2.6, "outer_atoms_move_out_from_slab_middle_A": {"Mn": 0.07, "Pd": -0.1, "As": -0.03}, "moment_within_spheres_of_topmost_atoms_μB": {"Mn": 4.36}, "their_moment_within_spheres_in_the_crystal_μB": {"Mn": 4.18}}, "structure": {"cell": {"a": 6.254}, "sites": [["Mn", "4a", 0, 0, 0], ["Pd", "8c", 0.25, 0.25, 0.25], ["As", "4b", 0.5, 0.5, 0.5]], "relaxed_in": "r²SCAN", "starting_structure": "a calculated one from the Materials Project", "slab": {"atoms": 20, "thickness_A": 11.1, "surface_cell": {"a": 4.42, "b": 6.25, "gamma": 90.0}}}, "ground_state": {"method": "r²SCAN", "program": "dft", "energy_above_hull_meV_per_atom": 105, "magnetic_order": "ferromagnetic"}, "notes_on_the_results": {"notes": ["Relaxed in a learned potential, the crystal itself gains a little by distorting, which may have lowered this surface energy by up to 0.06 J/m²."]}, "run_times": {"this_property": ["The learned potential PET-OMat, first guess at the structure, which DFT may not use (4 atoms): 7 s on 4 vCPUs (Intel Xeon).", "The learned potential PET-OMat, screening and relaxations of candidate slabs, 3 runs (at most 96 atoms): from 51 s (1 face) to 3.5 min (8 faces) on 16 vCPUs (AMD EPYC), summing to 5.3 min.", "r²SCAN relaxation in a fixed cell (20 atoms, 54 k-points, spin-polarised, cell with vacuum, 5 steps): 5 s on one H100 GPU.", "r²SCAN relaxation in a fixed cell (24 atoms, 45 k-points, spin-polarised, cell with vacuum, 10 steps): 75 s on 16 vCPUs (AMD EPYC 9R45).", "r²SCAN single point, 3 runs (spin-polarised): from 73 s (4 atoms, 3,510 k-points) to 3.3 min (20 atoms, 117 k-points, cell with vacuum) on 4 vCPUs, summing to 6.9 min.", "r²SCAN single point (24 atoms, 104 k-points, spin-polarised, cell with vacuum): 53 s on 16 vCPUs (AMD EPYC).", "r²SCAN relaxation in a fixed cell, 2 runs (spin-polarised, cell with vacuum): 28 s (16 atoms, 81 k-points, 4 steps) and 2.0 min (32 atoms, 45 k-points, 5 steps) on 16 vCPUs (AMD EPYC).", "r²SCAN single point, 3 runs (spin-polarised): from 23 s (16 atoms, 169 k-points, cell with vacuum) to 2.2 min (32 atoms, 91 k-points, cell with vacuum) on 16 vCPUs (AMD EPYC), summing to 3.8 min.", "r²SCAN single point (4 atoms, 3,549 k-points, spin-polarised): 67 s on 4 vCPUs (AMD EPYC).", "Together these used 4.2 vCPU-hours and 5 s of an H100.", "These runs were for 4 cuts of its faces together."]}}